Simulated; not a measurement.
{"formula": "CuGaSeS", "space_group": "I2_12_12_1", "property": "point defect", "of": {"defect": "F on S's site"}, "method": {"name": "r²SCAN supercell at one k-point, searched from several starting structures in PBEsol, corrected for its size, and set against HSE06's band edges", "program": "VASP 6.6.1, with our DFT code for the band edges and the permittivity, and pydefect 0.10.1 for the correction", "known_error": "Twenty donors' levels were 0.15 eV from measured ones on average, but the seven deeper than 0.1 eV were 0.4 off and the worst 1.4; formation energies were 0.5 eV off for Schottky and Frenkel pairs, nearly all in halides, and a like calculation of neutral oxygen vacancies was 0.8 eV off."}, "notes": ["Charges from +1 to −1 were calculated, in a supercell of 48 atoms whose images lie 10.2 Å apart. There, at one mean-value k-point, away from Γ, VASP relaxed eleven defect structures with PBEsol, and then, with r²SCAN, the best at each charge that the defect held. A relaxation stops, often at its first step in the second functional, once it is predicted to gain under 4 meV more in the first or 8 meV in the second, and that gain is counted. One that runs out of steps may have up to 50 meV left. The size correction (after Kumagai and Oba) uses a static permittivity of 10.4 to 11.2 by axis.", "F₂ is taken as no richer than at 1000 K and 1 bar, and all else is at 0 K.", "Only the nearest neighbours are listed, so longer bonds may be left out.", "The remaining notes are on the crystal's structure and ground state.", "r²SCAN puts Cu's and Ag's filled d levels too high, so such a compound's gap is typically 0.6 to 1.1 eV too narrow, and can close."], "values": {"host_band_gap_eV": 1.74, "stable_charges": [1, -1], "transition_levels": [{"charges": "+1/-1", "above_valence_band_eV": 1.21, "below_conduction_band_eV": 0.53}], "formation_energy_with_fermi_level_at_valence_band_top_eV": {"+1": 0.66, "0": 2.19, "-1": 3.07}, "formation_energy_with_fermi_level_in_mid_gap_eV": 1.53, "growth_for_these_energies": {"favours_the_defect": "most", "chemical_potentials_from_elements_at_0_K_eV": {"F": -3.71, "S": -1.19}, "in_equilibrium_with": ["the phases into which the crystal would decompose, in its place", "elemental Cu", "solid CuGaS₂ from the Materials Project", "solid CuGaSe₂ from the Materials Project", "solid GaF₃ from the Materials Project", "solid GaSe from the Materials Project"]}}, "structure": {"cell": {"a": 5.437, "b": 5.477, "c": 10.821}, "sites": [["Cu", "4c", 0, 0.25, 0.1101], ["Ga", "4c", 0, 0.25, 0.6216], ["Se", "4a", 0.7593, 0, 0.25], ["S", "4b", 0.25, 0.9949, 0]], "relaxed_in": "r²SCAN", "starting_structure": "a calculated one from the Materials Project"}, "ground_state": {"method": "r²SCAN", "program": "our DFT code", "energy_above_hull_meV_per_atom": 8, "magnetic_order": "none"}, "notes_on_the_results": {"notes": ["Aligned by the mean electrostatic potential, HSE06's valence-band top lies 0.64 eV below r²SCAN's, and its conduction-band bottom 0.19 eV above r²SCAN's, whose gap is 0.91 eV with the supercell's settings. Unless it is said below, a deep level stays put while those edges move, so its depth changes by that edge's shift.", "The level (+1/−1) takes more than one electron at once (negative U), and there the charge 0 lies 0.32 eV higher.", "At a charge of +1, it has 2 Ga at 1.99 Å, where S had 2 Cu at 2.28 Å and 2 Ga at 2.32 Å (of which 2 Cu are now 3.42 to 3.55 Å away), and lies 0.8 Å off the site. At a charge of −1, it has 1 Ga at 1.85 Å and 1 Cu at 2.35 Å, where S had 2 Cu at 2.28 Å and 2 Ga at 2.32 Å (of which 1 Cu is now 3.12 Å away and 1 Ga is now 2.59 Å away), and lies 1.1 Å off the site, and one Ga atom has moved 0.9 Å towards the defect's site.", "These energies put the crystal 8 meV per atom above its competing phases of other formulas, which is within the functional's error, so it is taken as level with them, which narrows the chemical potentials' range or fixes them.", "The following capture's numbers are only for information, and aren't settled, since its level may in truth be shallow. At a charge of −1 the defect can capture a hole from the valence-band top, which frees 0.88 eV. Its luminescence isn't settled, since with the atoms held the charge of 0 didn't stay on the defect, so these numbers are only for information. The atoms then move, by 8.7 amu^½ Å in mass-weighted distance, and give 0.18 eV to phonons, so the emission peaks at 0.70 eV. Of that relaxation, 0.03 eV is the correction for the cell's size, mostly for the ions' polarisation beyond it. The motion and its forces are only those within the cell. By the forces that set off that motion, the phonons' mean energy is 11 meV, and so the Huang–Rhys factor is 17. That makes the band 0.10 eV wide at half its height in the cold, and 0.23 eV at 300 K. The two states' parabolas cross 0.69 eV up, which is the classical barrier to capture without light. Any error in HSE06's gap passes into these energies. This capture is at the level (0/−1), 0.88 eV above the valence-band top and 0.86 eV below the conduction-band bottom. That isn't among the levels above, since the state at a charge of 0 misses being stable by 0.32 eV where it comes nearest. In that state, with one unpaired electron and 52% of the atoms' spin on one Ga and one Se, it has 2 Ga at 1.87 to 2.23 Å, where S had 2 Cu at 2.28 Å and 2 Ga at 2.32 Å (of which 2 Cu are now 3.06 to 3.26 Å away), and lies 0.7 Å off the site."]}, "run_times": {"this_property": ["Our DFT code, r²SCAN single point (8 atoms, 72 k-points): 7 s on 4 vCPUs (Intel Xeon 6975P-C).", "Our DFT code, HSE06 single point with band energies (8 atoms, 5×5×5 k-mesh, bands at 1 k-point): 80 s on 16 vCPUs (AMD EPYC).", "Our DFT code, r²SCAN single point with band energies (8 atoms, 128 k-points, bands at 4 k-points): 19 s on 4 vCPUs (AMD EPYC).", "Our DFT code, r²SCAN DFPT Γ-point phonons, permittivity and Born charges with their ground state (8 atoms, 128 k-points, 10×10×10 k-mesh for the density and further k-points of its own for the field's response): 81 s on 16 vCPUs (AMD EPYC).", "pydefect, finite-size charge corrections, 12 runs: 2 to 4 s each on 4 vCPUs, summing to 33 s.", "Its runs, timed or not, include those on the perfect crystal, and any on an element, but not those behind its hull of competing phases."]}}